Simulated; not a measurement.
{"formula": "C9H16N2O3", "space_group": "P-1", "property": "spin–orbit splittings at the band edges", "method": {"name": "r²SCAN with spin–orbit coupling", "program": "dft", "known_error": "In our tests on 11 semiconductors with no atom heavier than tellurium, r²SCAN's split-off energies were typically 5% under the measured ones (in Carrier and Wei, arXiv:cond-mat/0403409), while its gaps are usually too narrow, and its spin splittings have had only one test against measurement (Sakano et al., arXiv:1205.3005)."}, "notes": ["The bands, and so the gap, were made self-consistent with spin–orbit coupling, with no atom moved.", "The crystal has an inversion, which with time reversal keeps every level twofold, so no band's spins are split.", "Coordinates of k are in the reciprocal axes of the conventional cell.", "The remaining notes are on the crystal's structure and ground state.", "In a crystal of molecules, the gap in r²SCAN+rVV10 was typically 35 to 45% narrower than by G₀W₀ in our tests."], "values": {"r²SCAN_gap_without_the_coupling_eV": 4.36, "r²SCAN_gap_with_the_coupling_eV": 4.36, "valence_top_at": "zone-boundary point k = (0.5, 0.5, 0)", "conduction_bottom_at": "near k = (0.42, 0.25, −0.17)", "valence_spin_splitting_meV": 0, "valence_spin_splitting_coefficient_α_eV_Å": 0, "conduction_spin_splitting_meV": 0, "conduction_spin_splitting_coefficient_α_eV_Å": 0}, "structure": {"cell": {"a": 5.662, "b": 7.973, "c": 11.587, "alpha": 84.53, "beta": 78.19, "gamma": 71}, "sites": [["C", "2i", 0.0181, 0.1383, 0.3094], ["C", "2i", 0.0883, 0.4555, 0.6676], ["C", "2i", 0.1294, 0.6963, 0.866], ["C", "2i", 0.1552, 0.27, 0.7247], ["C", "2i", 0.217, 0.7364, 0.6165], ["C", "2i", 0.2564, 0.0478, 0.1123], ["C", "2i", 0.2787, 0.5509, 0.675], ["C", "2i", 0.4327, 0.8152, 0.6082], ["C", "2i", 0.485, 0.4323, 0.8537], ["H", "2i", 0.0329, 0.1992, 0.7054], ["H", "2i", 0.1029, 0.4643, 0.2915], ["H", "2i", 0.0832, 0.4475, 0.5748], ["H", "2i", 0.1492, 0.8369, 0.4621], ["H", "2i", 0.13, 0.2736, 0.8206], ["H", "2i", 0.1916, 0.9507, 0.0781], ["H", "2i", 0.3262, 0.1248, 0.0387], ["H", "2i", 0.3519, 0.193, 0.6901], ["H", "2i", 0.4052, 0.9804, 0.1624], ["H", "2i", 0.3807, 0.9474, 0.5667], ["H", "2i", 0.391, 0.3638, 0.9254], ["H", "2i", 0.3945, 0.6628, 0.2121], ["H", "2i", 0.3948, 0.2689, 0.4453], ["H", "2i", 0.3975, 0.5106, 0.1091], ["H", "2i", 0.4673, 0.4731, 0.6301], ["H", "2i", 0.4725, 0.827, 0.6947], ["O", "2i", 0.1223, 0.7044, 0.9718], ["O", "2i", 0.1651, 0.0119, 0.354], ["O", "2i", 0.169, 0.7224, 0.504], ["N", "2i", 0.0492, 0.1698, 0.1903], ["N", "2i", 0.2991, 0.5682, 0.7971]], "relaxed_in": "r²SCAN+rVV10", "starting_structure": "a measured one from the Crystallography Open Database"}, "ground_state": {"method": "r²SCAN+rVV10", "program": "dft", "energy_above_hull_meV_per_atom": 127, "magnetic_order": "none"}, "notes_on_the_results": {"notes": ["Without the coupling, neither edge is a threefold level that lies clear of the other bands, so no split-off energy is given."]}, "run_times": {"this_property": ["r²SCAN single point, 2 runs (60 atoms): 5 s (24 k-points) and 18 s (100 k-points) on 16 vCPUs (AMD EPYC).", "r²SCAN single point with band energies, 3 runs (60 atoms, 24 k-points): from 13 s (bands at 15 k-points) to 21 s (bands at 111 k-points) on 16 vCPUs (AMD EPYC), summing to 49 s.", "r²SCAN+SOC single point with band energies (60 atoms, 24 k-points, with a search for the band edges over many further k-points): 27 s on 16 vCPUs (AMD EPYC).", "Together these used 26 vCPU-minutes."]}}